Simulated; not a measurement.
{"formula": "Rb2CuAuH6", "space_group": "I4/mmm", "property": "refractive index and optical absorption", "method": {"name": "r²SCAN by independent particles, moved to HSE06's gap, without excitons, local fields, phonons or spin–orbit coupling", "program": "dft", "known_error": "In our tests on 54 crystals with direct gaps over 1.2 eV, it missed the refractive index measured below the gap by 3% on average, while Abbe numbers were about a quarter too high, and absorption near the edge was often only half the measured."}, "notes": ["If p, d or f levels of Au form a band edge, spin–orbit coupling mixes them, which can shrink the spread between polarisations.", "The onsets share the error of HSE06's gap. In our tests on 80 compounds of Cu or Ag, HSE06 missed the measured gap by 0.35 eV on average, and was usually too narrow.", "Coordinates of k are in the reciprocal axes of the conventional cell.", "The remaining notes are on the crystal's structure and ground state.", "The gap in r²SCAN is typically 20 to 30% too narrow, by our tests."], "structure": {"cell": {"a": 5.747, "c": 9.126}, "sites": [["Rb", "4d", 0, 0.5, 0.25], ["Cu", "2a", 0, 0, 0], ["Au", "2b", 0, 0, 0.5], ["H", "4e", 0, 0, 0.1691], ["H", "8h", 0.2959, 0.2959, 0]], "relaxed_in": "r²SCAN", "starting_structure": "a calculated one, made by putting other elements into a structure from the Materials Project or the Crystallography Open Database and relaxing it with the learned potential PET-OMat"}, "values": {"refractive_index_at_long_wavelengths": 2.23, "electronic_permittivity": 4.97, "refractive_index_at_589_nm": 2.57, "refractive_index_at_589_nm_by_polarisation": {"across c": 2.82, "along c": 1.96}, "birefringence_at_long_wavelengths": 0.497, "birefringence_at_589_nm": 0.859, "abbe_number": null, "onset_of_direct_absorption_at_1_per_μm_eV": 2.58, "onset_above_band_gap_eV": 0.03, "onset_of_direct_absorption_at_10_per_μm_eV": 2.62, "direct_absorption_at_589_nm_per_μm": 0, "efficiency_of_an_ideal_solar_cell_0.5_μm_thick_by_direct_absorption_percent": 11.0}, "ground_state": {"method": "r²SCAN", "program": "dft", "energy_above_hull_meV_per_atom": 46, "magnetic_order": "none"}, "notes_on_the_results": {"notes": ["Every transition is moved up by 0.79 eV, which makes the least direct gap 2.58 eV, as in HSE06. The band gap in HSE06 is 2.55 eV, and without phonons nothing is absorbed between the two.", "The transition across r²SCAN's least direct gap, at a point near k = (0.47, 0, 0.01), is allowed: its Kane energy 2|p|²/m is 3.21 eV, as a mean over polarisations (4.8 across c and 0.00 along c).", "Some polarisation reaches 1 per μm at 2.58 eV, and at 3.01 eV all of them do, a spread of 0.44 eV. By axis, it is first reached at 2.58 eV across c and 3.01 eV along c.", "Up to 10 eV, the mean ε₂, smoothed by 0.1 eV, has peaks of 8.9 at 3.2 eV, 3.2 at 4.2 eV, 4.3 at 6.1 eV and 2.4 at 8.1 eV.", "The mean index rises by 0.7399 from 656 to 486 nm, for an Abbe number of 2.1, which doesn't count, since the crystal absorbs at or near those wavelengths.", "Sunlight (AM1.5G) offers 5.6 mA/cm² above the band gap of 2.55 eV, of which a film 500 nm thick on a mirror, with no reflection at its front, absorbs 5.3. With only the radiative loss of a perfect absorber with that gap, a film's efficiency would be 11.0%."]}, "run_times": {"this_property": ["HSE06 single point with band energies (10 atoms, 75 k-points, bands at 4 k-points): 12 s on 16 vCPUs (Intel Xeon).", "r²SCAN single point with independent-particle optics (10 atoms, 5×5×5 k-mesh, 64 bands, k·p interpolation between the k-points): 21 s on 4 vCPUs (Intel Xeon).", "r²SCAN single point with independent-particle optics (10 atoms, 5×5×5 k-mesh, 1 k-point for the optics, 16 empty bands): 7 s on 4 vCPUs (AMD EPYC).", "Together these used 5.1 vCPU-minutes."]}}